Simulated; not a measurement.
{"formula": "ScZrMoO6", "space_group": "P4_2nm", "property": "lattice thermal conductivity", "of": {"temperature_K": 600}, "method": {"name": "the phonons' Boltzmann equation with three-phonon, four-phonon and isotope scattering but none by spins, and wave-like tunnelling between branches, on forces from r²SCAN+U", "program": "The DFT code, phono3py 4.13 and FourPhonon 1.3, with our own scripts for the force constants", "known_error": "In our test of r²SCAN near 300 K on 7 crystals with such strongly damped phonons, it was typically a factor of 1.4 from the measured value, and mostly too low. None of those was a metal or a magnet, or held hydrogen."}, "notes": ["The crystal is taken as perfectly ordered, and any mixing of its elements on one kind of site, as in a solid solution, would usually lower the conductivity, and greatly if their masses differ widely.", "The conductivity is a mean over directions, for the perfect lattice as it is at 0 K, whether or not that survives to this temperature.", "The force constants were fitted to the forces in 38 randomly displaced supercells, with Born charges found by perturbation theory with PBEsol+U, on the crystal as relaxed in that, with a U of 4.38 eV on Mo.", "The strongest bonds set the cubic forces' share, which says little of a loosely held atom.", "The carriers' medians are weighted by the heat that each mode carries, and that of the free path needn't be the product of the other two. These medians follow whichever modes still carry the heat, so more scattering can raise them.", "Branches are counted from the lowest at each wavevector.", "The phonons' mesh has 405 wavevectors, and a listed mode's share of the heat is that of all its equivalent wavevectors together. The modes nearest Γ also stand for the longer waves that the mesh misses, so their shares, and those of the lowest frequencies, depend on the mesh. The four-phonon rates are sampled at random, so the lifetime and share of a mode that is scattered mostly that way can be far off.", "Tunnelling between branches is in the conductivity, and is left out of the shares of the heat and of the medians.", "The heat capacity and the diffusivity too are the vibrations' alone.", "Wavevectors q are in the reciprocal axes of the conventional cell.", "The remaining notes are on the crystal's structure and ground state.", "The gap in r²SCAN+U may be too narrow, but a U on Mo or W can also open a gap in a crystal that is really a metal.", "r²SCAN+U can choose the wrong magnetic order, or give one to a crystal that really has none.", "A U can give moments to a compound with one d electron that really has none, as it does the metal SrVO₃, and VO₂, whose ions really pair."], "caution": "Some of these results are doubtful; see the notes after them.", "values": {"conductivity_W_per_m_K": 3.2, "conductivity_by_axis_W_per_m_K": {"a": 3.2, "b": 3.2, "c": 3.2}, "isotopically_pure_conductivity_W_per_m_K": 3.3, "conductivity_in_100_nm_grains_W_per_m_K": 2.9, "frequency_below_which_heat_is_carried_in_100_nm_grains_cm-1": {"50%": 101, "90%": 259}, "percent_of_heat_by_the_lowest_three_branches_in_100_nm_grains": 47, "lattice_thermal_diffusivity_mm2_per_s": 1.0, "isochoric_heat_capacity_MJ_per_m3_K": 3.19, "heat_carriers": {"median_free_path_nm": 4.5, "median_speed_km_per_s": 3.7, "median_lifetime_ps": 1.3, "percent_of_heat_capacity_that_carries_half_the_heat": 1.1}, "frequency_below_which_heat_is_carried_cm-1": {"50%": 88, "90%": 251}, "percent_of_heat_by_frequency_cm-1": {"0 to 50": 18, "50 to 100": 38, "100 to 150": 20, "150 to 200": 8, "200 to 250": 6, "250 to 300": 4, "300 to 350": 2, "over 350": 5}, "percent_of_heat_by_branch": {"1": 22, "2": 15, "3": 16, "4": 9, "5": 6, "6": 4, "7 to 54": 29}, "modes_that_carry_the_most_heat": [{"branch": 3, "at": "q = (1/9, 0, 0)", "equivalent_wavevectors": 4, "frequency_cm-1": 56, "speed_km_per_s": 7.0, "lifetime_ps": 6.3, "percent_of_heat": 5.2}, {"branch": 1, "at": "q = (1/9, 0, 0)", "equivalent_wavevectors": 4, "frequency_cm-1": 33, "speed_km_per_s": 4.0, "lifetime_ps": 18, "percent_of_heat": 4.8}, {"branch": 3, "at": "q = (0, 0, 1/5)", "equivalent_wavevectors": 2, "frequency_cm-1": 60, "speed_km_per_s": 8.5, "lifetime_ps": 9.0, "percent_of_heat": 4.7}, {"branch": 1, "at": "q = (1/9, 0, 1/5)", "equivalent_wavevectors": 8, "frequency_cm-1": 40, "speed_km_per_s": 3.8, "lifetime_ps": 11, "percent_of_heat": 4.1}, {"branch": 4, "at": "q = (1/9, 0, 1/5)", "equivalent_wavevectors": 8, "frequency_cm-1": 84, "speed_km_per_s": 7.4, "lifetime_ps": 2.3, "percent_of_heat": 3.4}, {"branch": 2, "at": "q = (1/9, 0, 0)", "equivalent_wavevectors": 4, "frequency_cm-1": 47, "speed_km_per_s": 6.0, "lifetime_ps": 4.1, "percent_of_heat": 2.5}, {"branch": 2, "at": "q = (1/9, 1/9, 1/5)", "equivalent_wavevectors": 8, "frequency_cm-1": 60, "speed_km_per_s": 4.4, "lifetime_ps": 4.9, "percent_of_heat": 2.4}, {"branch": 2, "at": "q = (1/9, 0, 1/5)", "equivalent_wavevectors": 8, "frequency_cm-1": 54, "speed_km_per_s": 5.1, "lifetime_ps": 3.3, "percent_of_heat": 2.4}], "heat_capacity_weighted_anharmonic_linewidth_percent_of_frequency": 7.3, "cubic_forces_at_classical_thermal_displacements_percent_of_harmonic": 21, "four_phonon_percent_of_heat_carrying_phonons_scattering": 17, "tunnelling_percent_of_conductivity": 32}, "structure": {"cell": {"a": 4.751, "c": 9.599}, "sites": [["Sc", "2a", 0, 0, 0], ["Zr", "2a", 0, 0, 0.3408], ["Mo", "2a", 0, 0, 0.6703], ["O", "4c", 0.1926, 0.1926, 0.8297], ["O", "4c", 0.1921, 0.1921, 0.509], ["O", "4c", 0.2143, 0.2143, 0.1713]], "relaxed_in": "r²SCAN+U (U = 2.7 eV on Mo)", "starting_structure": "a calculated one from the Alexandria database"}, "ground_state": {"method": "r²SCAN+U", "program": "dft", "energy_above_hull_meV_per_atom": 57, "magnetic_order": "antiferromagnetic"}, "notes_on_the_results": {"notes": ["Those differ slightly, which adds to the error of any difference between the runs, and can by itself fail a check.", "The forces are those of the antiferromagnetic state that was calculated, at 0 K. Its spins or orbitals then have less symmetry than the crystal, so the fit averages the force constants over their domains, and misses the harmonic forces by 1.7%. Heat that the spins carry is left out, and so is their scattering of phonons. That scattering would lower the lattice's part, above all where the spins are disordered. In our test at 300 K, MnF₂, MnO and MnTe, and NiO and Fe₂O₃ with a U, came out at 0.7 to 1.4 times their measured conductivities, but Cr₂O₃ at 3.4 times.", "The conductivity would be 15% higher without four-phonon scattering, and 1% lower in the relaxation-time approximation.", "Our own correction for the longest sound waves, which phono3py's mesh samples poorly, gives 9% of the conductivity.", "The grains' walls are taken to scatter every phonon. The conductivity in grains includes 1.0 W/(m K) of tunnelling, which was calculated again with the walls' scattering added to the modes' widths.", "Tunnelling isn't calculated again for the mean values without four-phonon scattering and with one isotope of each element, but is held at 1.0 W/(m K).", "By the fitted force constants, the lowest optical mode at Γ is 75 cm⁻¹, moving the atoms mostly perpendicular to c, with 69% of its kinetic energy on Zr, 20% on Mo and 10% on O; and the lowest mode of the waves that double the cell, at A, is 49 cm⁻¹, moving the atoms mostly perpendicular to c, with 63% of its kinetic energy on Zr, 20% on Mo and 11% on Sc. A mode can be low because its atoms are heavy, so these shares needn't show which atom is held most loosely.", "At 600 K its phonons are strongly damped. Heat then also shifts their frequencies, which is left out, and can change the value by a third or more.", "A separate calculation of its harmonic spectrum, by frozen waves, found no imaginary mode at its own wavevectors."]}, "run_times": {"this_property": ["Drawing of randomly displaced supercells: 2 s on 4 vCPUs (AMD EPYC).", "r²SCAN+U single point, 42 runs (spin-polarised): from 47 s (108 atoms, 2×2×2 k-mesh) to 9.9 min (180 atoms, 9 k-points) on 16 vCPUs, summing to 94 min.", "r²SCAN+U single point, 2 runs (108 atoms, 8 k-points, spin-polarised): 8.8 to 16 min each on 16 vCPUs (AMD EPYC).", "PBEsol+U single point, 2 runs (36 atoms, 24 k-points, spin-polarised): 34 to 37 s each on 4 vCPUs (AMD EPYC).", "PBEsol+U single point (36 atoms, 90 k-points, spin-polarised): 27 s on 16 vCPUs (AMD EPYC).", "PBEsol+U search for the lowest filling of the orbitals (36 atoms, 12 k-points, spin-polarised, light settings): 2.9 min on 4 vCPUs (AMD EPYC).", "PBEsol+U relaxation (36 atoms, 24 k-points, spin-polarised, 6 steps): 27 s on 16 vCPUs (AMD EPYC).", "PBEsol+U single point with band energies, 3 runs (36 atoms, 90 k-points, spin-polarised): from 26 s (bands at 24 k-points) to 93 s (bands at 75 k-points) on 16 vCPUs (AMD EPYC), summing to 2.6 min.", "PBEsol+U DFPT permittivity and Born charges with their ground state (36 atoms, 32 k-points, further k-points of its own for the field's response, spin-polarised): 45 s on 16 vCPUs (AMD EPYC).", "phono3py and FourPhonon, phonon Boltzmann transport with three-phonon scattering and randomly sampled four-phonon processes, after a fit of force constants to given forces (18 atoms, 405 three-phonon q-points): 3.1 min on 16 vCPUs (AMD EPYC).", "Together these used 34 vCPU-hours."]}}